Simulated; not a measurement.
{"material": "ZrSeS on ZrSSe", "family": "stacked monolayers of transition-metal dichalcogenides", "design": {"first": "ZrSSe", "second": "ZrSeS"}, "what": "The band offsets of one monolayer on another. The barrier for an electron is the second sheet's conduction edge less the first's, and for a hole the first's valence edge less the second's. Where a sheet's two faces are of different elements, the one named last faces the other sheet. A polar sheet's free structure may be given either way up. No sheet's stability was tested. Structures are Cartesian, in Å.", "method": "Each free sheet is relaxed in r²SCAN+rVV10 within its structure type, after a rough relaxation in PBEsol. Its band edges against the vacuum are HSE06's, with r²SCAN's shift by spin–orbit coupling. A slightly strained common cell, relaxed in r²SCAN+rVV10, adds the dipole that joining makes. It stands for a twisted or incommensurate stack, on which the spacing and binding depend. The sheets' mixing of states and screening of each other are left out, as are excitons, and an alloy is one ordered cell. All is in VASP, without spin polarisation.", "check_against_measurements": {"summary": "Five measured barriers for electrons, all between dichalcogenides of Mo, W or Pt, were missed by 0.07 eV on average, and the difference between two that share a sheet by 0.13 eV, against 0.29 for predicting no change. Three are differences of excitons' energies that neglect their binding, so are probably too small (Baranowski 2017, Catanzaro 2023, Zhao 2024), one is converted from a valence offset (Li 2021, with Goryca 2019's gaps), and the only one from tunnelling spectra was missed by 0.26 eV (Zhang 2025). No polar sheet, no sheet of Zr, Hf or Pd, and no gap or binding energy was checked.", "properties": {"barrier for electrons": {"bar": "missed, with only five measured junctions and four independent changes, where it asks for six of each (their error in a change was 0.13 eV, against 0.29 for predicting none)", "least_change_taken_as_resolved": "0.3 eV"}}, "failed": {"barrier for holes": "an error in a change of 1.12 eV, against a bar of 0.35 and 1.07 for predicting no change, mostly through three doubtful measurements among nine"}}, "caution": "Some of these results are doubtful; see the notes after them.", "first": {"name": "ZrSSe", "formula": "ZrSeS", "structure_type": "octahedra, like CdI₂", "edges_against_the_facing_vacuum_eV": {"r2SCAN": {"valence": -6.253, "conduction": -5.174}, "HSE06": {"valence": -6.505, "conduction": -5.016}, "HSE06_with_spin_orbit_shift": {"valence": -6.389, "conduction": -5.012}}, "edges_in_this_cell's_zone": ["Γ", "M"], "gap_eV": 1.376, "least_direct_gap_eV": 1.981, "vacuum_rise_from_far_to_facing_side_eV": 0.084, "before_relaxing": {"symbols": ["S", "Zr", "Se"], "cell": [[3.6751, 0.0, 0.0], [-1.83755, 3.18273, 0.0], [0.0, 0.0, 17.151943]], "positions": [[-0.0, 2.12182, 7.0], [0.0, 0.0, 8.450097], [1.83755, 1.06091, 10.151943]]}, "relaxed": {"symbols": ["S", "Zr", "Se"], "cell": [[3.73564, 0.0, 0.0], [-1.86782, 3.235159, 0.0], [0.0, 0.0, 17.006284]], "positions": [[-0.0, 2.156773, 7.0], [-0.0, 0.0, 8.38677], [1.86782, 1.078386, 10.006284]]}}, "second": {"name": "ZrSeS", "formula": "ZrSeS", "structure_type": "octahedra, like CdI₂", "edges_against_the_facing_vacuum_eV": {"r2SCAN": {"valence": -6.17, "conduction": -5.092}, "HSE06": {"valence": -6.421, "conduction": -4.932}, "HSE06_with_spin_orbit_shift": {"valence": -6.305, "conduction": -4.929}}, "edges_in_this_cell's_zone": ["Γ", "M"], "gap_eV": 1.376, "least_direct_gap_eV": 1.981, "vacuum_rise_from_far_to_facing_side_eV": -0.084, "before_relaxing": {"symbols": ["S", "Zr", "Se"], "cell": [[3.6751, 0.0, 0.0], [-1.83755, 3.18273, 0.0], [0.0, 0.0, 17.151943]], "positions": [[-0.0, 2.12182, 7.0], [0.0, 0.0, 8.450097], [1.83755, 1.06091, 10.151943]]}, "relaxed": {"symbols": ["S", "Zr", "Se"], "cell": [[3.73564, 0.0, 0.0], [-1.86782, 3.235159, 0.0], [0.0, 0.0, 17.006284]], "positions": [[-0.0, 2.156773, 7.0], [-0.0, 0.0, 8.38677], [1.86782, 1.078386, 10.006284]]}}, "alignment": "type II, with electrons in ZrSSe and holes in ZrSeS, 1.28 eV apart", "barriers_from_first_into_second_eV": {"electron": 0.099, "hole": -0.099}, "stack": {"principal_strains": [[0.0, -0.0], [0.0, -0.0]], "spacing_A": 3.348, "rigid_binding_meV_per_A2": 13.6, "rise_of_second_sheet_by_the_dipole_eV": 0.015, "before_relaxing": {"symbols": ["S", "Zr", "Se", "S", "Zr", "Se", "S", "Zr", "Se", "S", "Zr", "Se", "S", "Zr", "Se", "S", "Zr", "Se", "S", "Zr", "Se", "S", "Zr", "Se", "S", "Zr", "Se", "S", "Zr", "Se", "S", "Zr", "Se", "S", "Zr", "Se", "S", "Zr", "Se", "S", "Zr", "Se"], "cell": [[9.883574, 0.0, 0.0], [-4.941787, 8.559426, 0.0], [0.0, 0.0, 23.351568]], "positions": [[4.235817, 0.815183, 7.0], [6.353726, 1.222775, 8.38677], [4.941787, 2.853142, 10.006284], [3.529847, 4.483509, 7.0], [5.647757, 4.891101, 8.38677], [4.235818, 6.521468, 10.006284], [0.705969, 2.037959, 7.0], [2.823878, 2.44555, 8.38677], [1.411939, 4.075917, 10.006284], [2.823878, 8.151835, 7.0], [0.0, 0.0, 8.38677], [8.471635, 1.630367, 10.006284], [-0.0, 5.706284, 7.0], [2.117909, 6.113876, 8.38677], [0.70597, 7.744243, 10.006284], [7.059695, 3.260734, 7.0], [-0.70597, 3.668326, 8.38677], [-2.117909, 5.298693, 10.006284], [-3.529848, 6.929059, 7.0], [-1.411939, 7.336651, 8.38677], [2.117909, 0.407592, 10.006284], [5.957756, 0.985183, 13.345284], [7.369696, 2.61555, 14.732054], [5.251787, 3.023142, 16.351568], [3.133878, 3.430734, 13.345284], [4.545817, 5.061101, 14.732054], [2.427909, 5.468693, 16.351568], [-2.513879, 8.321834, 13.345284], [3.839848, 1.392775, 14.732054], [1.721939, 1.800367, 16.351568], [0.31, 5.876284, 13.345284], [1.721939, 7.506651, 14.732054], [-0.39597, 7.914243, 16.351568], [-0.39597, 2.207958, 13.345284], [1.015969, 3.838326, 14.732054], [-1.101939, 4.245918, 16.351568], [3.839847, 7.099059, 13.345284], [0.31, 0.17, 14.732054], [8.075666, 0.577592, 16.351568], [6.663726, 4.653509, 13.345284], [-1.807909, 6.283876, 14.732054], [5.957757, 6.691468, 16.351568]]}, "relaxed": {"symbols": ["S", "Zr", "Se", "S", "Zr", "Se", "S", "Zr", "Se", "S", "Zr", "Se", "S", "Zr", "Se", "S", "Zr", "Se", "S", "Zr", "Se", "S", "Zr", "Se", "S", "Zr", "Se", "S", "Zr", "Se", "S", "Zr", "Se", "S", "Zr", "Se", "S", "Zr", "Se", "S", "Zr", "Se"], "cell": [[9.883574, 0.0, 0.0], [-4.941787, 8.559426, 0.0], [0.0, 0.0, 23.359867]], "positions": [[4.235592, 0.816256, 7.000409], [6.353797, 1.222409, 8.386045], [4.942865, 2.853442, 10.011669], [3.530677, 4.482934, 7.000245], [5.648088, 4.891182, 8.386702], [4.237988, 6.519237, 9.999612], [0.706166, 2.037784, 7.0], [2.823681, 2.446094, 8.38687], [1.41043, 4.076232, 10.010409], [2.823862, 8.152692, 7.000099], [-0.000121, 0.000207, 8.385214], [8.469043, 1.627863, 10.005747], [0.000654, 5.706523, 7.001881], [2.118097, 6.113922, 8.387951], [0.705663, 7.743419, 10.010147], [7.059136, 3.259932, 7.000352], [-0.705944, 3.667605, 8.387808], [-2.114485, 5.30057, 10.006507], [-3.530464, 6.928741, 7.000117], [-1.412218, 7.337025, 8.387443], [2.115724, 0.410821, 9.999891], [5.958621, 0.985484, 13.35006], [7.368976, 2.615037, 14.739636], [5.251943, 3.023065, 16.35934], [3.134138, 3.431276, 13.350096], [4.545983, 5.060938, 14.73997], [2.427117, 5.468363, 16.359641], [-2.512304, 8.318316, 13.360432], [3.840244, 1.39302, 14.739976], [1.722167, 1.80047, 16.359732], [0.30888, 5.876374, 13.348578], [1.720869, 7.506968, 14.739533], [-0.39563, 7.913783, 16.358862], [-0.392821, 2.20872, 13.354421], [1.016015, 3.838632, 14.739453], [-1.102014, 4.245955, 16.359781], [3.837709, 7.103997, 13.360511], [0.310028, 0.169628, 14.740274], [8.075396, 0.578645, 16.359867], [6.661196, 4.650694, 13.353152], [-1.806877, 6.283238, 14.73998], [5.957869, 6.691037, 16.359838]]}}, "notes_on_the_results": {"warnings": ["One barrier is too near zero for this method to settle the type of alignment."]}, "run_times": ["r²SCAN+rVV10 relaxation of a free sheet in VASP, on 9×9 k-points (3 atoms): 398 s on 16 vCPUs (AMD EPYC).", "r²SCAN and HSE06 bands of a free sheet in VASP, on 12×12 k-points (3 atoms): 125 s on 16 vCPUs (Intel Xeon).", "r²SCAN bands of a free sheet with spin–orbit coupling in VASP, on 24×24 k-points (3 atoms): 272 s on 16 vCPUs (AMD EPYC).", "r²SCAN+rVV10 search for the stack's spacing in VASP, on 3×3 k-points (42 atoms): 807 s on 16 vCPUs (AMD EPYC).", "r²SCAN+rVV10 relaxation of the stack in VASP, on 3×3 k-points (42 atoms): 1,392 s on 16 vCPUs (Intel Xeon).", "r²SCAN+rVV10 energy and dipole of the stack in VASP, on 3×3 k-points (42 atoms): 601 s on 16 vCPUs (Intel Xeon).", "r²SCAN+rVV10 energy and dipole of the stack's lower sheet in VASP, on 3×3 k-points (21 atoms): 429 s on 16 vCPUs (AMD EPYC).", "r²SCAN+rVV10 energy and dipole of the stack's upper sheet in VASP, on 3×3 k-points (21 atoms): 795 s on 16 vCPUs (AMD EPYC)."]}